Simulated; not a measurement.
{"material": "amorphous SiO₂/largely crystalline HfO₂ with an oxide layer of 50% Dy and 50% Gd", "family": "dipole layers between amorphous silica and largely crystalline hafnia", "design": {"dopant": "Dy", "codopant": "Gd", "share": 50}, "added_cations_1e14_per_cm2": {"Dy": 3.63, "Gd": 3.63}, "method": "Learned potentials made this structure. NEP89 quenched the two films, and PET-MAD relaxed them, and then, with every mass set to 25 u, melted the middle of the stack at 5000 K, held it at 3200 K for 4.5 ps, cooled it to 1400 K in 9 ps and then to 100 K, and relaxed it. r²SCAN in VASP at 420 eV (PAW, Γ point, dipole correction) then relaxed it for up to 12 steps, towards 0.12 eV/Å. Atoms tagged 0 stayed where the potentials put them, and those tagged 2 moved as one body. A threshold shift is the vacuum step of a blank, which is the same stack with a layer of HfO₂, less this stack's. The learned potential is poor for open 4f shells, so it melted Y in place of Dy, and only the DFT relaxation tells the two apart. There Dy is trivalent, with its 4f electrons held in the core, so their levels are left out of the gap. The learned potential is poor for open 4f shells, so it melted Y in place of Gd, and only the DFT relaxation tells the two apart. There Gd is trivalent, with its 4f electrons held in the core, so their levels are left out of the gap. Our DFT code has no PAW file of Eu, Gd or Yb with 4f in the core, so VASP calculated these cells. The undoped ones are our DFT code's.", "check_against_measurements": "This method missed its check: for six elements, differences between mean shifts were 0.32 V off, where 0.25 was allowed and predicting no change gives 0.44. That supports a large change's direction, and not its size. The other quantities are unchecked. Measured with Dy alone, in other stacks: about −0.25 V from a 1 nm cap, of which an unknown share reached the interface (Van Elshocht et al., Journal of Vacuum Science and Technology B 27, 209, 2009). Measured with Gd alone, in other stacks: about −0.35 V from a cap of unknown dose, though +0.11 V without the gate's silicon overlayer (Caraveo-Frescas et al., Applied Physics Letters, 2012).", "limits": "There is no silicon channel, gate metal or fixed charge, and the layer was put at the interface by hand. The potentials have no explicit long-range electrostatics. PET-MAD's energies favour large dipoles more than r²SCAN's do, so it probably exaggerates differences between layers. The slab's free faces can set its gap. The melt's height is fixed by an assumed volume for each oxide, which the added thickness mostly repeats.", "note": "This is one small glass. Its step scatters from glass to glass by 0.6 to 1.2 V, depending on the layer, so only the mean of many is a prediction. A state's shares are of its weight inside VASP's PAW spheres, and another division would give other shares.", "caution": "Some of these results are doubtful; see the notes after them.", "zero_of_the_shifts": "The blank only adds HfO₂ to HfO₂, which should shift nothing, yet its vacuum step lies 0.26 ± 0.05 V from that of the stack with no layer, for an unknown cause. So the zero of these shifts is unsure by about that much, and those from the blank were mostly more negative than the measured ones.", "threshold_shift_of_all_cells_V": {"mean": -0.397, "standard_error": 0.07, "cells": 128, "mean_from_the_stack_with_no_layer": -0.133}, "r2SCAN": {"vacuum_step_hafnia_less_silica_eV": -0.673, "slab_gap_eV": 4.265, "highest_filled_state_shares": {"O": 0.88, "Si": 0.0, "Hf": 0.04, "Dy": 0.04, "Gd": 0.04}, "lowest_empty_state_shares": {"O": 0.22, "Si": 0.02, "Hf": 0.19, "Dy": 0.17, "Gd": 0.4}, "threshold_shift_V": -0.754, "largest_force_left_eV_per_angstrom": 0.346, "dopants": {"Dy": {"effective_coordination_number": 4.93, "oxygen_bond_angstrom": 2.232, "share_of_its_oxygens_on_Si": 0.24, "share_of_its_oxygens_on_Hf": 0.76}, "Gd": {"effective_coordination_number": 5.34, "oxygen_bond_angstrom": 2.276, "share_of_its_oxygens_on_Si": 0.44, "share_of_its_oxygens_on_Hf": 0.61}}, "Si_O_Si_bridges": 42, "oxygens_on_one_Si": 12, "O_O_bonds": 0}, "structure_from_the_learned_potentials": {"cell_angstrom": [10.5, 10.5, 29.0], "elements": "O Si Si Si O O O Si O O O Si Si O Si O Si Si Si O Si O O Si O O O Si Si O O O O O Si O O Si O O Si O O O O Si O O Si O O O O Si O Si O O O Si Si O O Si O O O O O O O O O O O O O O O Hf O O O Hf O O O Hf O O Hf O Hf O O O O Hf O O O Hf O O Hf O O Hf Hf Hf O O O Hf O Hf O O O O O Hf Hf Hf Hf O O O Hf Hf O O Hf O O O Hf Hf Hf O Hf O O O O O Dy Gd O Gd Dy Gd O O O O O O O Dy O Dy O Gd", "tags": "00111100000110111001000110100110001110100111110011010100111110001101111012212111111212121221211121122221122121122121221212122111122212221121222111111111111111111111", "positions_angstrom": [[3.377, 3.662, 5.705], [4.443, 4.417, 6.689], [7.16, 6.564, 8.882], [3.104, 10.328, 11.928], [7.853, 9.795, 11.313], [7.398, 7.439, 12.087], [4.053, 10.207, 8.154], [3.452, 9.07, 7.151], [10.32, 10.194, 5.518], [0.429, 7.787, 6.802], [9.6, 4.135, 7.016], [4.846, 0.928, 14.155], [4.766, 0.312, 9.478], [0.727, 4.237, 5.061], [3.273, 7.36, 16.784], [3.742, 10.437, 13.409], [0.966, 8.056, 11.181], [1.226, 7.245, 8.15], [0.24, 4.218, 8.135], [0.361, 2.817, 11.779], [5.361, 7.169, 6.633], [0.87, 9.965, 7.973], [9.397, 2.346, 5.028], [8.374, 8.225, 11.104], [0.824, 1.279, 9.753], [4.699, 8.564, 6.247], [4.258, 7.853, 12.965], [9.644, 3.925, 5.43], [10.428, 0.563, 8.648], [1.789, 6.83, 11.892], [9.039, 0.005, 9.231], [4.219, 6.012, 6.566], [7.773, 5.666, 7.661], [6.551, 6.678, 5.641], [1.56, 2.195, 10.836], [2.382, 3.473, 10.252], [10.036, 3.756, 9.519], [0.819, 9.331, 6.473], [4.59, 0.643, 15.774], [2.749, 7.837, 7.988], [1.814, 3.294, 5.908], [8.197, 7.627, 9.581], [1.83, 9.361, 11.631], [4.507, 6.472, 16.21], [10.462, 10.492, 19.01], [3.427, 6.675, 12.317], [6.019, 4.172, 6.296], [0.948, 5.666, 8.246], [7.871, 0.532, 10.237], [4.036, 1.721, 9.446], [9.992, 1.498, 7.395], [9.917, 8.133, 11.674], [1.41, 1.772, 5.497], [3.899, 3.286, 9.63], [2.364, 9.515, 6.022], [7.235, 5.285, 6.151], [2.52, 1.337, 11.763], [7.881, 7.724, 14.663], [0.801, 7.828, 9.601], [9.424, 3.283, 10.972], [5.525, 5.165, 11.139], [4.112, 3.984, 8.214], [5.928, 7.349, 8.161], [10.37, 1.303, 5.814], [5.008, 3.694, 10.699], [6.638, 5.574, 10.035], [1.483, 3.366, 7.506], [4.289, 10.035, 10.834], [6.394, 0.524, 9.526], [8.959, 4.45, 11.914], [4.216, 6.141, 10.987], [8.346, 4.826, 5.035], [8.536, 1.48, 20.292], [3.326, 5.317, 22.155], [10.324, 0.066, 22.152], [6.749, 0.871, 18.103], [6.824, 7.844, 21.964], [5.012, 6.576, 20.312], [3.391, 4.254, 19.454], [3.442, 7.919, 19.855], [3.632, 8.79, 17.513], [1.907, 7.754, 16.063], [5.004, 1.508, 20.318], [10.326, 3.843, 23.54], [1.607, 1.39, 20.383], [8.574, 2.549, 23.912], [6.49, 3.924, 18.942], [1.575, 1.179, 22.434], [8.491, 6.223, 16.875], [5.074, 7.801, 23.92], [3.326, 3.841, 23.537], [5.109, 9.126, 19.526], [5.077, 1.178, 22.434], [4.337, 3.822, 16.82], [1.667, 6.576, 20.396], [4.345, 2.475, 14.26], [3.324, 2.59, 21.951], [8.694, 10.32, 18.026], [6.372, 6.473, 18.263], [1.579, 4.989, 23.971], [3.325, 0.063, 22.149], [8.575, 6.435, 22.452], [1.574, 2.549, 23.905], [6.672, 5.373, 15.199], [1.328, 5.173, 18.859], [8.575, 10.246, 23.968], [10.326, 5.319, 22.159], [6.782, 7.945, 19.734], [10.324, 9.098, 23.547], [3.258, 2.187, 16.168], [3.085, 6.488, 18.223], [5.075, 2.548, 23.906], [10.318, 2.594, 21.953], [5.334, 9.976, 17.383], [5.076, 4.988, 23.97], [10.44, 8.323, 19.93], [10.316, 7.845, 21.966], [8.572, 7.802, 23.926], [1.912, 3.426, 14.991], [6.824, 2.592, 21.952], [10.479, 6.938, 18.544], [8.574, 1.182, 22.437], [6.744, 2.119, 19.682], [5.077, 6.43, 22.448], [6.826, 3.841, 23.54], [8.386, 6.651, 20.343], [8.529, 9.141, 19.752], [7.091, 8.846, 17.75], [6.773, 7.138, 16.233], [3.325, 9.097, 23.544], [6.827, 5.317, 22.156], [1.576, 10.244, 23.965], [10.373, 2.104, 19.599], [5.074, 10.244, 23.966], [1.572, 7.802, 23.918], [8.577, 4.99, 23.972], [4.836, 5.093, 18.314], [3.204, 2.258, 19.641], [6.825, 9.096, 23.546], [10.146, 4.161, 19.519], [1.575, 6.431, 22.448], [6.826, 0.064, 22.152], [3.323, 7.842, 21.963], [1.521, 1.168, 16.218], [6.261, 0.509, 13.604], [8.397, 2.0, 10.768], [8.423, 5.297, 18.734], [4.79, 4.649, 14.596], [9.349, 1.934, 17.754], [6.202, 8.834, 13.484], [10.26, 7.03, 16.093], [8.039, 5.777, 13.469], [0.737, 5.121, 16.983], [6.01, 5.045, 12.66], [10.139, 5.566, 14.356], [9.876, 9.294, 16.779], [1.82, 9.021, 19.53], [3.644, 1.132, 18.016], [1.53, 2.942, 18.32], [1.485, 9.893, 17.399], [3.173, 5.435, 13.348], [1.148, 4.581, 13.312], [5.683, 8.852, 15.693], [0.296, 3.061, 16.443]]}, "structure_after_r2SCAN": {"cell_angstrom": [10.5, 10.5, 29.0], "elements": "O Si Si Si O O O Si O O O Si Si O Si O Si Si Si O Si O O Si O O O Si Si O O O O O Si O O Si O O Si O O O O Si O O Si O O O O Si O Si O O O Si Si O O Si O O O O O O O O O O O O O O O Hf O O O Hf O O O Hf O O Hf O Hf O O O O Hf O O O Hf O O Hf O O Hf Hf Hf O O O Hf O Hf O O O O O Hf Hf Hf Hf O O O Hf Hf O O Hf O O O Hf Hf Hf O Hf O O O O O Dy Gd O Gd Dy Gd O O O O O O O Dy O Dy O Gd", "tags": "00111100000110111001000110100110001110100111110011010100111110001101111012212111111212121221211121122221122121122121221212122111122212221121222111111111111111111111", "positions_angstrom": [[3.377, 3.662, 5.705], [4.443, 4.417, 6.689], [7.119, 6.531, 8.908], [3.066, 10.315, 11.907], [7.757, 9.796, 11.264], [7.372, 7.454, 12.201], [4.053, 10.207, 8.154], [3.452, 9.07, 7.151], [10.32, 10.194, 5.518], [0.429, 7.787, 6.802], [9.6, 4.135, 7.016], [4.666, 0.764, 14.343], [4.744, 0.323, 9.469], [0.727, 4.237, 5.061], [2.806, 7.07, 16.868], [3.707, 10.289, 13.389], [0.889, 8.088, 11.149], [1.226, 7.245, 8.15], [0.24, 4.218, 8.135], [0.306, 2.78, 11.766], [5.361, 7.169, 6.633], [0.87, 9.965, 7.973], [9.397, 2.346, 5.028], [8.293, 8.229, 11.155], [0.811, 1.258, 9.771], [4.699, 8.564, 6.247], [4.09, 7.632, 13.005], [9.644, 3.925, 5.43], [10.428, 0.563, 8.648], [1.622, 6.838, 11.874], [9.028, -0.007, 9.204], [4.219, 6.012, 6.566], [7.773, 5.666, 7.661], [6.551, 6.678, 5.641], [1.537, 2.182, 10.852], [2.331, 3.454, 10.225], [10.013, 3.761, 9.514], [0.819, 9.331, 6.473], [4.219, 0.398, 15.904], [2.749, 7.837, 7.988], [1.814, 3.294, 5.908], [8.137, 7.573, 9.65], [1.797, 9.373, 11.565], [4.03, 6.291, 16.161], [9.973, 10.113, 19.135], [3.198, 6.518, 12.317], [6.019, 4.172, 6.296], [0.948, 5.666, 8.246], [7.841, 0.516, 10.186], [3.951, 1.697, 9.415], [9.992, 1.498, 7.395], [9.855, 8.239, 11.641], [1.41, 1.772, 5.497], [3.842, 3.26, 9.605], [2.364, 9.515, 6.022], [7.235, 5.285, 6.151], [2.501, 1.339, 11.802], [7.537, 7.463, 14.866], [0.751, 7.845, 9.571], [9.381, 3.262, 10.949], [5.364, 5.12, 11.135], [4.112, 3.984, 8.214], [5.928, 7.349, 8.161], [10.37, 1.303, 5.814], [4.976, 3.619, 10.664], [6.501, 5.596, 10.069], [1.483, 3.366, 7.506], [4.281, 10.058, 10.836], [6.363, 0.562, 9.48], [8.884, 4.381, 11.94], [3.989, 6.0, 10.969], [8.346, 4.826, 5.035], [8.018, 1.086, 20.372], [2.782, 4.909, 22.23], [9.781, -0.342, 22.227], [6.274, 0.519, 18.237], [6.28, 7.437, 22.039], [4.461, 6.128, 20.384], [2.841, 3.888, 19.592], [2.949, 7.551, 19.962], [3.179, 8.508, 17.574], [1.398, 7.462, 16.218], [4.47, 1.121, 20.414], [9.782, 3.435, 23.615], [1.089, 1.007, 20.472], [8.03, 2.142, 23.987], [5.981, 3.554, 19.125], [1.031, 0.772, 22.509], [7.989, 5.927, 17.048], [4.53, 7.394, 23.995], [2.782, 3.434, 23.612], [4.613, 8.707, 19.671], [4.533, 0.771, 22.509], [3.874, 3.594, 16.98], [1.145, 6.207, 20.48], [4.084, 2.273, 14.429], [2.78, 2.183, 22.026], [8.206, 9.958, 18.168], [5.842, 6.119, 18.341], [1.035, 4.582, 24.046], [2.781, -0.344, 22.224], [8.031, 6.027, 22.526], [1.03, 2.141, 23.98], [6.307, 5.13, 15.254], [0.824, 4.802, 18.954], [8.032, 9.838, 24.043], [9.782, 4.911, 22.234], [6.309, 7.559, 19.824], [9.78, 8.691, 23.622], [2.879, 1.937, 16.279], [2.648, 6.159, 18.289], [4.531, 2.14, 23.981], [9.774, 2.187, 22.028], [4.869, 9.668, 17.481], [4.532, 4.581, 24.045], [9.983, 7.95, 20.017], [9.772, 7.438, 22.04], [8.029, 7.395, 24.001], [1.587, 3.206, 15.097], [6.28, 2.185, 22.027], [9.978, 6.554, 18.664], [8.031, 0.774, 22.512], [6.216, 1.739, 19.826], [4.534, 6.023, 22.523], [6.283, 3.434, 23.614], [7.807, 6.205, 20.428], [8.057, 8.719, 19.858], [6.593, 8.499, 17.896], [6.32, 6.836, 16.353], [2.781, 8.69, 23.618], [6.283, 4.91, 22.231], [1.032, 9.837, 24.04], [9.863, 1.732, 19.697], [4.53, 9.836, 24.041], [1.029, 7.395, 23.993], [8.033, 4.583, 24.047], [4.359, 4.745, 18.586], [2.674, 1.898, 19.754], [6.282, 8.689, 23.621], [9.666, 3.785, 19.61], [1.032, 6.024, 22.523], [6.282, -0.344, 22.227], [2.779, 7.434, 22.038], [1.157, 0.89, 16.277], [6.16, 0.378, 13.979], [8.372, 1.975, 10.728], [7.92, 4.867, 18.825], [4.371, 4.484, 14.706], [8.882, 1.54, 17.856], [5.973, 8.682, 13.628], [9.771, 6.727, 16.268], [7.746, 5.62, 13.543], [0.25, 4.757, 17.095], [5.747, 5.0, 12.682], [9.782, 5.323, 14.506], [9.403, 8.976, 16.912], [1.348, 8.631, 19.562], [3.193, 0.844, 18.106], [1.03, 2.568, 18.434], [1.005, 9.596, 17.476], [2.833, 5.258, 13.303], [0.829, 4.397, 13.47], [5.316, 8.616, 15.8], [-0.177, 2.691, 16.505]]}, "notes_on_the_results": {"known_limit": "Where our DFT code holds a lanthanide's 4f shell in the core, it uses pslibrary's PAW files with an added f projector. That projector was set by agreement with VASP, so a repeat in VASP isn't wholly independent. "}, "run_times": ["melt and quench of 2 cells with the learned potential PET-MAD, 64 runs (164 atoms): 2,118 to 5,476 s each on 4 vCPUs (AMD EPYC, Intel Xeon).", "r²SCAN relaxation in VASP, 128 runs (164 atoms): 1,031 to 5,583 s each on 16 vCPUs (AMD EPYC, Intel Xeon).", "HSE06 single point in VASP, 4 runs (164 atoms): 1,487 to 2,239 s each on 16 vCPUs (AMD EPYC)."]}